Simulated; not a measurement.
{"formula": "MgCdTe2", "space_group": "P-4m2", "property": "vacancy", "of": {"defect": "Mg vacancy", "charge": 0}, "method": {"name": "r²SCAN+rVV10 supercell, relaxed in a fixed cell", "program": "dft", "known_error": "In 25 pure metals the vacancy's energy was 0.3 eV from the measured one on average and up to 1.1 eV off, and five vacancies other than O's in compounds with a gap were 0.2 to 1.1 eV too low; no alloy or metallic compound was checked, and of magnetic compounds only two oxides, whose O vacancies were 0.3 and 0.9 eV too high."}, "notes": ["It is in a supercell of 64 atoms that repeats every 13.0 Å.", "In the compound the chemical potential of Mg is at most its element's, and wherever it is lower, the vacancy costs less by as much.", "Only the neutral defect was calculated, though in a crystal with a gap a charged one may cost less.", "The values leave out spin–orbit coupling.", "The remaining notes are on the crystal's structure and ground state.", "The gap in r²SCAN+rVV10 is typically 20 to 30% too narrow, by our tests.", "With spin–orbit coupling a gap in r²SCAN+rVV10 is usually too narrow, so it needn't be nearer the real one than the gap without."], "caution": "Some of these results are doubtful; see the notes after them.", "structure": {"cell": {"a": 4.589, "c": 6.454}, "sites": [["Mg", "1a", 0, 0, 0], ["Cd", "1c", 0.5, 0.5, 0.5], ["Te", "2g", 0, 0.5, 0.2445]], "relaxed_in": "r²SCAN+rVV10", "starting_structure": "a calculated one from the Materials Project"}, "values": {"formation_energy_with_its_atom_put_in_its_element_eV": 4.2, "element_as": "hcp Mg (space group P6_3/mmc)", "change_of_net_moment_muB": 0.0}, "ground_state": {"method": "r²SCAN+rVV10", "program": "dft", "energy_above_hull_meV_per_atom": 3, "magnetic_order": "none"}, "notes_on_the_results": {"notes": ["With no atom moved, it would take 4.52 eV in a run without spin, and perhaps far less with spin.", "Relaxing moves the nearest atoms: 4 Te by 0.20 to 0.63 Å inwards. The only distance that shortens by 0.4 Å or more, to under 3.6 Å, is Te–Te, from 4.53 to 2.81 Å.", "The crystal's gap in r²SCAN+rVV10 is 2.01 eV, and the vacancy leaves 2.0 empty states in it, about 1.5 eV above the valence band. Its filled levels lie up to about 0.1 eV above the valence band.", "A learned potential (PET-OMat) gave DFT its first guess, and found no other low minimum by pushing the atoms around this vacancy. Two further starting structures for DFT had a new bond between two of the vacancy's anions. One of those gave the lowest form. Also relaxed: the same site from its first guess, 0.10 eV higher (its largest move is Te's 0.26 Å); the same site from a starting structure with bonded anions, 0.19 eV higher (its largest move is Te's 0.89 Å and its shortest new contact is Te–Te at 2.82 Å)."]}, "run_times": {"this_property": ["The learned potential PET-OMat, relaxations of a supercell with a vacancy (63 atoms, 1 defect position): 27 s on 16 vCPUs (Intel Xeon).", "r²SCAN+rVV10 relaxation in a fixed cell, 4 runs (4 k-points): from 28 s (63 atoms, 4 steps) to 45 s (64 atoms, 6 steps) on 16 vCPUs (AMD EPYC), summing to 2.6 min.", "r²SCAN+rVV10 single point, 9 runs (63 atoms): from 16 s (4 k-points) to 70 s (16 k-points) on 16 vCPUs (AMD EPYC), summing to 6.2 min.", "r²SCAN+rVV10 single point (4 atoms, 4×4×4 k-mesh): 4 s on 4 vCPUs (AMD EPYC 9R45).", "Together these used 2.5 vCPU-hours.", "Its runs, timed or not, include those on the perfect crystal, but not any shared ones behind its element's energy."]}}